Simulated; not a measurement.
{"formula": "CaAg(SeO3)2", "space_group": "C2/c", "property": "magnetic ordering temperature, exchange couplings and magnons", "method": {"name": "r²SCAN fit to collinear orders' energies, with a classical Monte Carlo", "program": "The DFT code and UppASD 6.0.2", "known_error": "Our tests had too few crystals with such spins to give its error."}, "notes": ["These values belong to the calculated collinear order, which may well not be the real one, and another order would have others.", "The couplings are from the energies of collinear orders, with the relaxed crystal held. 19 runs were made, in cells of up to 40 atoms. The k-meshes have 32 to 75 points.", "The Curie–Weiss temperature is much rougher than an ordering temperature, and can have the wrong sign where couplings compete.", "A coupling's neighbours are the number of such pairs that an atom of its first site has, on average.", "With the same couplings, quantum spins S would have mean-field and Curie–Weiss temperatures (S + 1)/S times as large as these classical ones.", "The remaining notes are on the crystal's structure and ground state.", "r²SCAN can choose the wrong magnetic order, or give one to a crystal that really has none."], "caution": "Some of these results are doubtful; see the notes after them.", "values": {"neel_temperature_K": 6.9, "mean_field_temperature_K": 13, "curie_weiss_temperature_K": -3.5, "model_keeps_the_order": null, "magnon_bandwidth_meV": null, "mean_spins_with_what_they_induce_μB": {"Ag": 1.0}, "chief_couplings": [{"pair": "Ag–Ag", "distance_Å": 4.5, "neighbours": 2, "spins": "parallel", "J_meV": 0.86}, {"pair": "Ag–Ag", "distance_Å": 4.99, "neighbours": 2, "spins": "half opposed", "J_meV": -0.05}, {"pair": "Ag–Ag", "distance_Å": 6.84, "neighbours": 4, "spins": "half opposed", "J_meV": 0.01}, {"pair": "Ag–Ag", "distance_Å": 7.66, "neighbours": 2, "spins": "opposed", "J_meV": -0.01}, {"pair": "Ag–Ag", "distance_Å": 7.81, "neighbours": 2, "spins": "parallel", "J_meV": -0.15}, {"pair": "Ag–Ag", "distance_Å": 7.87, "neighbours": 2, "spins": "half opposed", "J_meV": -0.16}, {"pair": "Ag–Ag", "distance_Å": 7.91, "neighbours": 2, "spins": "opposed", "J_meV": -0.48}, {"pair": "Ag–Ag", "distance_Å": 8.42, "neighbours": 4, "spins": "half opposed", "J_meV": -0.01}, {"pair": "Ag–Ag", "distance_Å": 8.69, "neighbours": 2, "spins": "opposed", "J_meV": -0.45}]}, "structure": {"cell": {"a": 8.685, "b": 10.568, "c": 7.813, "beta": 123.03}, "sites": [["Ag", "4e", 0, 0.1061, 0.25], ["Ca", "4e", 0, 0.7414, 0.25], ["Se", "8f", 0.1954, 0.434, 0.2415], ["O", "8f", 0.0933, 0.121, 0.5649], ["O", "8f", 0.2036, 0.3611, 0.0553], ["O", "8f", 0.2282, 0.4115, 0.7028]], "relaxed_in": "r²SCAN", "starting_structure": "a calculated one from the Alexandria database"}, "ground_state": {"method": "r²SCAN", "program": "dft", "energy_above_hull_meV_per_atom": 66, "magnetic_order": "antiferromagnetic"}, "notes_on_the_results": {"notes": ["They are fitted to E = −Σ J e·e over pairs of unit vectors, so a positive J favours parallel spins. There are 9 couplings, out to 8.7 Å, which take in those of longer bonds. The fit has no separate term for one bond within that reach, at 8.50 Å, so its coupling is either missing or taken in by others. The fit misses the energies by 0.01 meV per spin, where those energies span 3.8 meV per spin. Divalent silver is like divalent copper, for which KCuF₃ came out over four times too warm, and it has hardly been tested here.", "All of one atom's couplings add up to: Ag +3.31 meV. In such a sum each counts as positive where it favours this order. In the model, parallel spins lie 2.1 meV per spin above this order, with the structure held.", "Cooled in UppASD, the model ends in a spiral or canted state, 0.01 meV per spin below this order. That gain is 0.3% of the cooled state's energy. In that state the Ag–Ag pairs at 7.87 Å that are parallel in this order have a mean cosine of +0.17, and the Ag–Ag pairs at 7.87 Å that are opposed in this order have a mean cosine of −0.29. The gain is under twice what the fit misses its own energies by, so it doesn't show which state is really lower.", "In a classical Monte Carlo (UppASD) the cooled state orders at 6.9 K, against 13 K in mean field. That state isn't the collinear order that was calculated, but is nearly level with it and has no net moment either, so its temperatures are taken for the crystal's. In one direction its order has next to no stiffness, since its layers or chains are hardly coupled or since couplings cancel, and a lone layer or chain of such spins never quite orders. So the Monte Carlo's figure is only an estimate: the temperature at which the order spreads across the finite sample that was simulated, or across one of its layers. Whether and where the real crystal orders would depend on its anisotropy and on quantum fluctuations, which are left out.", "The remaining notes are on the crystal's structure and ground state.", "Without a U, the gap in r²SCAN of a compound with moments on an open d shell can be several times too narrow."]}, "run_times": {"this_property": ["r²SCAN single point, 19 runs (spin-polarised): from 12 s (20 atoms, 75 k-points) to 54 s (40 atoms, 32 k-points) on 16 vCPUs (AMD EPYC), summing to 8.8 min.", "UppASD, classical Heisenberg Monte Carlo temperature scan with the model's ground state and spin waves (4 spins and 44 couplings per cell, supercells of some thousands of spins): 59 s on 16 vCPUs (AMD EPYC).", "Together these used 2.6 vCPU-hours."]}}